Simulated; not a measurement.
{"formula": "Cs3KSe2", "space_group": "P-4m2", "property": "effective masses", "method": {"name": "r²SCAN+rVV10 without spin–orbit coupling or phonons, as the bare bands' conductivity masses, averaged over each edge's carriers at 300 K", "program": "The DFT code and BoltzTraP2 26.3.1", "known_error": "In our tests against HSE06 with spin–orbit coupling, r²SCAN's mean masses were 8% off for the electrons of 12 semiconductors and 13% off for the holes of nine, which were mostly too light."}, "notes": ["A carrier's mass is the harmonic mean over directions.", "The distance to the next band is the least at one k-point, among the states within 0.1 eV of the edge.", "The remaining notes are on the crystal's structure and ground state.", "The gap in r²SCAN+rVV10 is typically 20 to 30% too narrow, by our tests."], "structure": {"cell": {"a": 5.802, "c": 8.196}, "sites": [["Cs", "1a", 0, 0, 0], ["Cs", "1b", 0.5, 0.5, 0], ["Cs", "1c", 0.5, 0.5, 0.5], ["K", "1d", 0, 0, 0.5], ["Se", "2g", 0, 0.5, 0.261]], "relaxed_in": "r²SCAN+rVV10", "starting_structure": "a calculated one from the Open Quantum Materials Database"}, "values": {"electron_mass_mₑ": 0.35, "electron_masses_by_direction_mₑ": {"in the ab plane": 0.35, "along c": 0.36}, "electron_density_of_states_mass_mₑ": 0.35, "effective_density_of_conduction_states_at_300_K_per_cm3": 5.1e+18, "conduction_bottom_at": "Γ", "distance_to_the_next_conduction_band_eV": 0.66, "hole_mass_mₑ": 2.6, "hole_masses_by_direction_mₑ": {"in the ab plane": 3.2, "along c": 1.9}, "hole_density_of_states_mass_mₑ": 2.4, "effective_density_of_valence_states_at_300_K_per_cm3": 9.4e+19, "valence_top_at": "M", "distance_to_the_next_valence_band_eV": 0.04}, "ground_state": {"method": "r²SCAN+rVV10", "program": "dft", "energy_above_hull_meV_per_atom": 54, "magnetic_order": "none"}, "run_times": {"this_property": ["r²SCAN+rVV10 single point with band energies, 2 runs (6 atoms, 36 k-points): 14 s (bands at 30 k-points) and 17 s (bands at 71 k-points) on 4 vCPUs (Intel Xeon).", "r²SCAN+rVV10 single point with band energies, 3 runs (6 atoms, 36 k-points): from 6 s (bands at 184 k-points) to 20 s (bands at 320 k-points) on 16 vCPUs, summing to 34 s.", "BoltzTraP2, band interpolation and Boltzmann transport (6 atoms, 6 bands, 245 irreducible k-points): 3 s on 4 vCPUs (AMD EPYC).", "Together these used 11 vCPU-minutes."]}}